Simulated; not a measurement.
{"material": "amorphous Ge₃₂Se₂₈Te₂₁S₁₉", "nominal_atomic_percent": {"Ge": 32.0, "S": 19.0, "Se": 28.0, "Te": 21.0}, "how_its_cells_were_made": "A learned potential (a NEP) cooled 6 melts of about 100 atoms (starting temperature 1200 K) at 0.7 K/ps, under 0.3 GPa, and another, PET-MAD, annealed them. VASP, in r²SCAN+rVV10 without spin, then relaxed each glass's atoms and volume at 0 K. The melts were cooled under a load, which was chosen to bring six trial glasses near their measured densities. So fast a quench leaves more disorder than a real glass has, and the composition may really crystallise or unmix.", "cell": "Number 5 of 6. One cell's values scatter about the glass's.", "atoms_in_the_cell": {"Ge": 32, "S": 19, "Se": 28, "Te": 21}, "structure": {"method": "A learned potential's quench, last relaxed in r²SCAN+rVV10 by our DFT code.", "cubic_cell_side_angstrom": 14.673, "positions_angstrom": {"Ge": [[5.39, 3.67, 11.89], [6.03, 2.73, 4.29], [13.54, 7.15, 1.94], [11.18, 5.47, 9.41], [1.91, 14.34, 8.28], [1.29, 2.76, 6.38], [11.27, 7.25, 4.45], [14.2, 4.92, 4.47], [10.18, 8.25, 0.36], [12.65, 8.29, 11.07], [9.27, 3.25, 11.6], [13.65, 10.32, 8.23], [7.31, 0.92, 9.39], [7.0, 8.99, 1.16], [10.99, 2.9, 6.44], [4.04, 6.39, 9.83], [5.5, 12.86, 10.52], [2.42, 10.81, 11.29], [1.01, 11.47, 6.42], [7.49, 0.15, 3.8], [5.31, 9.4, 10.75], [7.32, 5.44, 14.32], [5.55, 12.21, 2.46], [3.99, 4.96, 6.23], [14.52, 0.57, 13.62], [10.01, 8.78, 8.57], [2.51, 10.66, 3.36], [2.35, 14.33, 11.32], [13.55, 8.77, 0.02], [2.71, 3.76, 3.05], [10.16, 0.01, 6.31], [8.87, 11.93, 9.28]], "S": [[8.97, 1.88, 6.76], [0.49, 11.02, 4.3], [0.36, 1.1, 7.54], [3.99, 10.55, 9.43], [0.56, 1.17, 0.98], [12.06, 1.06, 5.73], [1.45, 1.43, 12.33], [7.97, 2.28, 3.26], [13.82, 12.35, 7.27], [8.35, 10.06, 7.91], [10.68, 5.05, 11.55], [6.03, 7.38, 10.09], [0.97, 9.53, 7.54], [0.87, 13.28, 9.98], [6.93, 13.85, 1.86], [4.7, 2.96, 2.5], [11.31, 6.73, 2.09], [11.77, 10.02, 14.67], [3.46, 2.89, 6.87]], "Se": [[3.85, 4.06, 10.12], [2.79, 5.75, 4.33], [5.0, 5.16, 13.67], [4.89, 1.51, 12.7], [13.84, 7.54, 4.32], [13.45, 7.11, 12.97], [9.52, 6.47, 8.03], [3.34, 6.78, 7.58], [7.3, 4.04, 10.51], [0.02, 4.65, 6.89], [13.26, 6.64, 9.45], [5.84, 7.42, 2.53], [9.25, 13.42, 4.53], [9.05, 9.71, 2.0], [3.41, 12.78, 12.7], [11.8, 3.31, 8.65], [3.81, 8.96, 12.63], [5.5, 10.73, 0.62], [13.7, 10.39, 10.59], [5.71, 0.59, 5.31], [3.66, 0.65, 9.57], [10.75, 13.33, 8.13], [7.04, 13.28, 8.37], [11.84, 9.31, 7.1], [6.29, 4.62, 5.74], [2.9, 12.86, 6.71], [1.21, 2.17, 4.05], [6.22, 11.38, 4.59]], "Te": [[10.63, 0.32, 14.13], [7.63, 5.66, 2.24], [13.31, 0.47, 2.27], [7.41, 7.94, 13.47], [12.43, 2.02, 13.05], [10.17, 8.96, 11.14], [13.89, 12.56, 1.66], [1.04, 10.19, 14.59], [10.0, 13.38, 11.86], [11.26, 4.45, 4.38], [3.09, 12.98, 2.41], [4.26, 9.82, 5.11], [7.08, 10.93, 11.72], [10.07, 0.95, 10.12], [2.3, 8.58, 1.79], [8.76, 3.23, 14.15], [2.02, 4.64, 0.7], [13.68, 12.77, 13.55], [13.99, 4.72, 1.09], [6.97, 0.12, 12.08], [2.21, 7.37, 11.42]]}}, "density": {"method": "The volume that VASP's r²SCAN+rVV10 gave after the learned potential's quench.", "known_error": "It was about 4% under the measured density in 32 chalcogenide glasses and films.", "g_per_cm3": 4.11}, "thermal_conductivity": {"method": "Calculated by the harmonic theory of Allen and Feldman, in r²SCAN+rVV10 without spin, by our plane-wave PAW DFT code. That relaxed the cell's atoms again at its volume, to 0.003 eV/Å, and found its force constants by perturbation theory, at 300 eV and Γ. They were interpolated to 4×4×4 wavevectors, with the long-ranged forces of the Born charges. A mode's diffusivity sums its couplings to the others by the heat flux, and we gave that sum's delta function a Gaussian's standard deviation of 0.43 meV, which is four spacings of the lower half of the modes. The modes have Bose–Einstein statistics, and the structure is frozen at every temperature. Anharmonicity, the long free paths of sound waves, any electrons' heat and a film's interfaces are left out.", "known_error": "It usually reads low, and it failed its check on changes. For about 35 chalcogenide glasses and films at room temperature, it gave a median of about 0.75 of the measured value, and 0.6 to 1.15 for eight in ten. Most bulk selenides read about 0.7, as did Ge₂Sb₂Te₅, the best-measured film, while one laboratory's films and two Te-rich glasses mostly read high. It followed the changes among bulk Ge–Ga–Se glasses, but among like tellurides it did worse than assuming none. Other temperatures are unchecked, and many such glasses soften or crystallise below 600 K.", "at_300_k_w_per_m_k": 0.134, "along_x_y_and_z_at_300_k_w_per_m_k": [0.133, 0.151, 0.117], "by_temperature_w_per_m_k": {"100 K": 0.12, "150 K": 0.128, "200 K": 0.131, "250 K": 0.133, "300 K": 0.134, "400 K": 0.135, "500 K": 0.135, "600 K": 0.136}}, "dielectric_response": {"method": "Perturbation theory in r²SCAN+rVV10 by our DFT code, on one shifted k-point, with the ions' part from the harmonic modes at Γ. One soft mode can dominate that part in a cell.", "known_error": "These weren't checked against measurements, and defect levels in a quenched cell's gap can inflate them. In 99 chalcogenide cells the electronic constant was a median 6% above that of a method in VASP, and the static one 9%.", "electronic_dielectric_constant": 7.26, "static_dielectric_constant": 11.3, "mean_born_charges_e": {"Ge": 2.37, "S": -1.71, "Se": -1.36, "Te": -0.26}}, "run_times": ["r²SCAN+rVV10 relaxation, perturbation theory with a field and Allen–Feldman sums in our DFT code (100 atoms): 921 s on 16 vCPUs (AMD EPYC)."]}